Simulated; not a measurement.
{"series": "Permittivity and gap: a (110) superlattice of rutile TiO₂ and another oxide, with 3 and 1 planes of cations in turn, stress-free", "what_changes": "that oxide", "about": "These values are gathered from the members' own records, and the series may have further members that aren't given here. A pair of members is compared in the methods that have both. The methods disagree on it if two put it in opposite orders, each by more than any stated margin, and it's otherwise too close to tell if one is within that margin. Signs are counted likewise. A percentage is null where the mean size is within the margin. Agreement between methods doesn't show that they're right.", "quantities": [{"quantity": "1000 over the static permittivity normal to the layers", "methods_and_checks": ["DFT in VASP at 0 K, in small ordered cells, from structures that the learned potential PET-MAD proposed. Each functional has its own relaxations. A ferroelectric cell's permittivity is that of one frozen domain. So a dopant or strain that makes it more polar can lower it here, and yet raise it at room temperature, by bringing the Curie point nearer. No such permittivity has a check against measurements. Of the checks against measurements that bear on such cells, r²SCAN+rVV10 passed 1 and missed 2, as the members' records say. None was of a superlattice. Undoped rutile TiO₂ is much too soft here. Its permittivity in r²SCAN+rVV10 is about 270 along a and 440 along c, against a measured 90 and 167 at room temperature, and 115 and 251 at 4 K (Samara and Peercy). So it probably turns polar too readily with strain or dopants. In PBEsol even the stress-free crystal distorts, by its vibration at (½, ½, ¼), which the real one doesn't."], "members": [{"member": "GeO₂", "r²SCAN+rVV10": 20.4, "LDA": 21.2}, {"member": "HfO₂", "note": "By formal charges, its ions' shifts give a polarisation in µC/cm² of 7.4 in r²SCAN+rVV10, 8.2 in PBEsol and 7 in the LDA. Its own record lists a doubt.", "r²SCAN+rVV10": 12.1, "LDA": 10.1}, {"member": "SiO₂", "note": "Its own record lists a doubt.", "r²SCAN+rVV10": 23.0, "LDA": 23.8}, {"member": "SnO₂", "note": "By formal charges, its ions' shifts give a polarisation in µC/cm² of 6 in r²SCAN+rVV10, 7.2 in PBEsol and 5.7 in the LDA. Its own record lists a doubt.", "r²SCAN+rVV10": 22.8, "LDA": 22.1}, {"member": "ZrO₂", "note": "By formal charges, its ions' shifts give a polarisation in µC/cm² of 7.7 in r²SCAN+rVV10, 8.3 in PBEsol and 5.8 in the LDA. Its own record lists a doubt.", "r²SCAN+rVV10": 9.3, "LDA": 8.1}], "agreement": {"margin": 0.4, "all methods": {"on_each_member's_sign": {"agree": 5, "disagree": 0}, "on_each_pair's_order": {"agree": 9, "disagree": 0, "too_close_to_tell": 1}}, "LDA against r²SCAN+rVV10": {"on_each_member's_sign": {"agree": 5, "disagree": 0}, "on_each_pair's_order": {"agree": 9, "disagree": 0, "too_close_to_tell": 1}, "mean_difference": -0.46, "mean_absolute_difference_as_percent_of_the_mean_size": 6.3, "mean_absolute_difference_in_changes_between_members_as_percent_of_their_mean_size": 19.9}}}, {"quantity": "1000 over the mean static permittivity", "methods_and_checks": ["DFT in VASP at 0 K, in small ordered cells, from structures that the learned potential PET-MAD proposed. Each functional has its own relaxations. A ferroelectric cell's permittivity is that of one frozen domain. So a dopant or strain that makes it more polar can lower it here, and yet raise it at room temperature, by bringing the Curie point nearer. No such permittivity has a check against measurements. Of the checks against measurements that bear on such cells, r²SCAN+rVV10 passed 1 and missed 2, as the members' records say. None was of a superlattice. Undoped rutile TiO₂ is much too soft here. Its permittivity in r²SCAN+rVV10 is about 270 along a and 440 along c, against a measured 90 and 167 at room temperature, and 115 and 251 at 4 K (Samara and Peercy). So it probably turns polar too readily with strain or dopants. In PBEsol even the stress-free crystal distorts, by its vibration at (½, ½, ¼), which the real one doesn't."], "members": [{"member": "GeO₂", "r²SCAN+rVV10": 8.3, "LDA": 8.8}, {"member": "HfO₂", "note": "By formal charges, its ions' shifts give a polarisation in µC/cm² of 7.4 in r²SCAN+rVV10, 8.2 in PBEsol and 7 in the LDA. Its own record lists a doubt.", "r²SCAN+rVV10": 8.5, "LDA": 6.8}, {"member": "SiO₂", "note": "Its own record lists a doubt.", "r²SCAN+rVV10": 10.1, "LDA": 6.3}, {"member": "SnO₂", "note": "By formal charges, its ions' shifts give a polarisation in µC/cm² of 6 in r²SCAN+rVV10, 7.2 in PBEsol and 5.7 in the LDA. Its own record lists a doubt.", "r²SCAN+rVV10": 4.6, "LDA": 4.5}, {"member": "ZrO₂", "note": "By formal charges, its ions' shifts give a polarisation in µC/cm² of 7.7 in r²SCAN+rVV10, 8.3 in PBEsol and 5.8 in the LDA. Its own record lists a doubt.", "r²SCAN+rVV10": 9.6, "LDA": 6.4}], "agreement": {"margin": 0.3, "all methods": {"on_each_member's_sign": {"agree": 5, "disagree": 0}, "on_each_pair's_order": {"agree": 2, "disagree": 8}}, "LDA against r²SCAN+rVV10": {"on_each_member's_sign": {"agree": 5, "disagree": 0}, "on_each_pair's_order": {"agree": 4, "disagree": 4, "too_close_to_tell": 2}, "mean_difference": -1.66, "mean_absolute_difference_as_percent_of_the_mean_size": 22.6, "mean_absolute_difference_in_changes_between_members_as_percent_of_their_mean_size": 95.1}}}, {"quantity": "the permittivity between fields of ±1 MV/cm normal to the layers", "methods_and_checks": ["DFT in VASP at 0 K, in small ordered cells, from structures that the learned potential PET-MAD proposed. Each functional has its own relaxations. Of the checks against measurements that bear on such cells, r²SCAN+rVV10 passed none and missed 1, as the members' records say. None was of a superlattice."], "members": [{"member": "GeO₂", "r²SCAN+rVV10": 50.0, "LDA": 47.1}, {"member": "HfO₂", "note": "Its own record lists a doubt.", "r²SCAN+rVV10": 80.3, "LDA": 93.8}, {"member": "SiO₂", "note": "Its own record lists a doubt.", "r²SCAN+rVV10": 43.2, "LDA": 41.7}, {"member": "SnO₂", "note": "Its own record lists a doubt.", "r²SCAN+rVV10": 43.6, "LDA": 45.0}, {"member": "ZrO₂", "note": "Its own record lists a doubt.", "r²SCAN+rVV10": 100.0, "LDA": 113.0}], "agreement": {"margin": 3.0, "all methods": {"on_each_member's_sign": {"agree": 5, "disagree": 0}, "on_each_pair's_order": {"agree": 8, "disagree": 0, "too_close_to_tell": 2}}, "LDA against r²SCAN+rVV10": {"on_each_member's_sign": {"agree": 5, "disagree": 0}, "on_each_pair's_order": {"agree": 8, "disagree": 0, "too_close_to_tell": 2}, "mean_difference": 4.7, "mean_absolute_difference_as_percent_of_the_mean_size": 10.2, "mean_absolute_difference_in_changes_between_members_as_percent_of_their_mean_size": 31.5}}}, {"quantity": "the gap, in eV", "methods_and_checks": ["DFT in VASP at 0 K, in small ordered cells, from structures that the learned potential PET-MAD proposed. Each functional has its own relaxations, but for the hybrids and any G₀W₀, which are on the r²SCAN+rVV10 structures. Of the checks against measurements that bear on such cells, HSE06 passed 1 and missed none, as the members' records say. None was of a superlattice."], "members": [{"member": "GeO₂", "r²SCAN+rVV10": 2.04, "LDA": 1.62, "HSE06": 3.27, "dielectric-dependent hybrid": 2.99}, {"member": "HfO₂", "note": "Its own record lists a doubt.", "r²SCAN+rVV10": 2.47, "LDA": 2.04, "HSE06": 3.71, "dielectric-dependent hybrid": 3.54}, {"member": "SiO₂", "note": "Its own record lists a doubt.", "r²SCAN+rVV10": 1.67, "LDA": 1.32, "HSE06": 2.9, "dielectric-dependent hybrid": 2.68}, {"member": "SnO₂", "note": "Its own record lists a doubt.", "r²SCAN+rVV10": 2.42, "LDA": 1.98, "HSE06": 3.63, "dielectric-dependent hybrid": 3.46}, {"member": "ZrO₂", "note": "Its own record lists a doubt.", "r²SCAN+rVV10": 2.5, "LDA": 2.01, "HSE06": 3.73, "dielectric-dependent hybrid": 3.56}], "agreement": {"margin": 0.02, "all methods": {"on_each_member's_sign": {"agree": 5, "disagree": 0}, "on_each_pair's_order": {"agree": 9, "disagree": 1}}, "LDA against r²SCAN+rVV10": {"on_each_member's_sign": {"agree": 5, "disagree": 0}, "on_each_pair's_order": {"agree": 9, "disagree": 1}, "mean_difference": -0.426, "mean_absolute_difference_as_percent_of_the_mean_size": 19.2, "mean_absolute_difference_in_changes_between_members_as_percent_of_their_mean_size": 14.4}, "HSE06 against r²SCAN+rVV10": {"on_each_member's_sign": {"agree": 5, "disagree": 0}, "on_each_pair's_order": {"agree": 9, "disagree": 0, "too_close_to_tell": 1}, "mean_difference": 1.23, "mean_absolute_difference_as_percent_of_the_mean_size": 55.3, "mean_absolute_difference_in_changes_between_members_as_percent_of_their_mean_size": 2.9}, "dielectric-dependent hybrid against r²SCAN+rVV10": {"on_each_member's_sign": {"agree": 5, "disagree": 0}, "on_each_pair's_order": {"agree": 9, "disagree": 0, "too_close_to_tell": 1}, "mean_difference": 1.03, "mean_absolute_difference_as_percent_of_the_mean_size": 46.2, "mean_absolute_difference_in_changes_between_members_as_percent_of_their_mean_size": 13.9}}}]}